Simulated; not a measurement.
{"formula": "Hf3Pd12Ag", "space_group": "P4/mmm", "property": "optical response and colour of a metal", "method": {"name": "r²SCAN", "program": "dft", "known_error": "In our tests on 21 metals, its reflectance near 633 nm missed the measured one by 4 percentage points in the median, but by 19 to 28 in copper, TiN and AuAl₂, and in an earlier test by 38 in VN."}, "notes": ["The spectrum is that of independent particles, without local fields or spin–orbit coupling. The free electrons' damping isn't calculated, but taken as 0.1 eV. The transitions between bands are smeared by 0.1 eV, and their lifetimes, which would smooth peaks and dips, are left out.", "A reflectance is a flat surface's at normal incidence, and the colour is that of its mirror reflection in daylight. They and ε are means over polarisations. The film is free-standing and has that mean ε, and the sunlight is AM1.5G. The sphere is far smaller than the wavelength, and a value for a range is a mean over photon energy.", "The lowest plasmon is taken as the first energy at which ε₁ rises through zero with an ε₂ under 2, or under 5 if that zero is sharp. The strongest peak of energy loss can lie far higher. Over 8 eV ε₁ often grazes zero, so the plasmon can be many eV wide, and another zero could have counted. Its energy hasn't been tested against measurement."], "values": {"unscreened_plasma_energy_of_free_electrons_eV": 3.75, "least_unscreened_plasma_energy_over_polarisations_eV": 2.84, "polarisation_of_plasmon_and_onset": "across c", "lowest_plasmon_eV": 9.31, "interband_onset_eV": null, "reflectance_percent": {"450 nm": 63, "550 nm": 61, "633 nm": 55, "650 nm": 54}, "permittivity_at_633_nm": {"ε1": 24, "ε2": 28}, "interband_ε2": {"0.5 eV": 26, "0.75 eV": 27, "1 eV": 16, "1.25 eV": 12, "1.5 eV": 13, "2 eV": 30, "3 eV": 18, "5 eV": 7.8}, "colour_CIELAB": {"L*": 82, "a*": -4, "b*": -2, "C*": 4}, "sunlight_absorbed_by_an_opaque_piece_percent": 46, "daylight_through_a_10_nm_film_percent": 10, "width_of_hyperbolic_range_eV": 0.0, "absorption_of_a_small_sphere_in_water_um2_per_um3": {"400 to 700 nm": 8.7, "700 to 1350 nm": 4.0}, "mean_interband_ε2_from_800_to_2500_nm": 18}, "structure": {"cell": {"a": 3.973, "c": 15.956}, "sites": [["Hf", "1a", 0, 0, 0], ["Hf", "2g", 0, 0, 0.254], ["Pd", "1c", 0.5, 0.5, 0], ["Pd", "1d", 0.5, 0.5, 0.5], ["Pd", "2h", 0.5, 0.5, 0.2474], ["Pd", "4i", 0, 0.5, 0.1239], ["Pd", "4i", 0, 0.5, 0.3714], ["Ag", "1b", 0, 0, 0.5]], "relaxed_in": "r²SCAN", "starting_structure": "a guess, made by putting other elements into another crystal's structure, and relaxing or resizing it with learned potentials"}, "ground_state": {"method": "r²SCAN", "program": "dft", "energy_above_hull_meV_per_atom": 0, "magnetic_order": "none"}, "notes_on_the_results": {"notes": ["The free electrons' plasma energy is 3.75 eV (4.1 across c and 2.8 along c). The plasmon is given for light polarised across c, where the crystal conducts best. That polarisation's ε₁ first rises through zero at 0.84 eV, but with an ε₂ of 19 that is too damped to count as a plasmon. The lowest zero that is sharp, or has little loss, is the plasmon at 9.31 eV.", "Up to 8 eV, the mean ε₂ of the transitions between bands has a local peak of 40 at 2.3 eV. For light polarised across c, the ε₂ of the transitions between bands is already over 1 at 0.3 eV, the lowest energy that is looked at, so no onset is given. A clear window, in which it stays under 1 just above the plasmon, is looked for only where the plasmon lies under 5 eV.", "At 633 nm, depending on the polarisation, it reflects 54% across c and 56% along c, a contrast of 2 points.", "Between 0.5 and 5 eV, a small sphere of it in water absorbs with its most prominent peak at 1.03 eV, where its cross-section for each volume is 5.4 μm² per μm³ and ε is 5.6 + 13i for the polarisation that absorbs most. By 5 eV that cross-section has risen further, to 68. The sphere's plasmon needs ε₁ near −3.5 and a small ε₂.", "From 0.42 eV to 0.73 eV, ε₁ is negative for one polarisation and positive for another, and that is the widest of several such stretches. But to count as hyperbolic it has to be larger in size than ε₂ in both, and no such range is 0.05 eV wide. Within that stretch it comes nearest at 0.56 eV, where ε is −33 + 29i across c and 24 + 44i along c."]}, "run_times": {"this_property": ["r²SCAN single point with independent-particle optics (16 atoms, 256 k-points, 128-point k-mesh for the optics, 309 bands, k·p interpolation between the k-points): 13 min on 4 vCPUs (Intel Xeon)."]}}